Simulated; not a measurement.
{"formula": "La4Sb2N", "space_group": "I4/mmm", "property": "orbital make-up of the electronic states", "method": {"name": "r²SCAN+rVV10, with Löwdin's projections of the states", "program": "our DFT code", "known_error": "In our tests on 61 crystals, our DFT code and VASP agreed within 0.05 eV on a centre and 1 point on a share nine times in ten, but another choice of orbitals often changes a share by 10 to 60% of itself, and typically moves a centre by 0.1 eV, or by 0.3 for an early metal's d and 0.7 for a metal's p."}, "notes": ["Our DFT code projects the states on free atoms' orbitals, made orthogonal by Löwdin's method, and our own script averages over energy, so counts and shares are approximate.", "A shell's centre is the mean energy of the middle 80% of its filled states, over all its element's atoms, and its marks are the means around their 10% and 90% points. Its count includes its share of the bonds, so a formally empty shell has one too.", "What a shell has below the lowest energy that is counted, as in the 2s bands of N, O and F, is left out, so its count can be short.", "Energies are from the Fermi level, and states are counted down to −12 eV, or −17 for Sb 5s. A shell may have gaps between its marks, so its centre is a mean and needn't be a level. Weight in a distant band can pull a mark far out, and the centre too.", "Densities of states are of both spins, and are converged to about 5%, except beside narrow peaks and in dips. Those at the Fermi level are averaged over about 0.1 eV, so beside a steep edge they take in its tail.", "The rest of the states lies in shells that aren't named, such as most elements' outer s, or in no orbital, as between the atoms. Most metals' empty p shells aren't projected on, so their neighbours' counts and shares take in part of that weight.", "The d shell of La is wide enough to take in part of the neighbours' states, so its weight in the filled states and at the Fermi level can be too high.", "The f shell of La is empty in the free atom, so its count is mixed in from other states, and its weight in the filled states and at the Fermi level depends much on the projection.", "These states are calculated without spin–orbit coupling, which would split Sb 5p."], "caution": "The crystal's structure or ground state is in some doubt; see the notes after the results.", "values": {"filled_shells": {"La 5d": {"electrons_per_atom": 1.9, "centre_eV": -2.25, "lower_mark_eV": -5.6, "upper_mark_eV": -0.2}, "La 4f": {"electrons_per_atom": 0.2, "centre_eV": -2.01, "lower_mark_eV": -3.8, "upper_mark_eV": -0.2}, "Sb 5s": {"electrons_per_atom": 1.5, "centre_eV": -9.42, "lower_mark_eV": -9.7, "upper_mark_eV": -9.3}, "Sb 5p": {"electrons_per_atom": 3.7, "centre_eV": -2.67, "lower_mark_eV": -3.5, "upper_mark_eV": -2.0}, "N 2p": {"electrons_per_atom": 3.8, "centre_eV": -3.15, "lower_mark_eV": -4.1, "upper_mark_eV": -1.8}}, "states_at_the_fermi_level_per_eV_per_atom": 0.61, "mean_states_per_eV_per_atom_in_ranges_from_the_fermi_level": {"−1.5 to 0 eV": 0.29, "−0.3 to 0 eV": 0.55, "0 to 0.3 eV": 0.88, "0 to 1.5 eV": 1.47}, "shares_at_the_fermi_level_percent": {"La 5d": 80, "La 4f": 9, "Sb 5p": 4, "N 2p": 2, "the rest": 4}, "states_at_the_fermi_level_per_eV_per_atom_of_its_element": {"La 5d": 0.86, "La 4f": 0.098, "Sb 5s": 0.005, "Sb 5p": 0.094, "N 2p": 0.068}}, "structure": {"cell": {"a": 4.899, "c": 17.076}, "sites": [["La", "4c", 0, 0.5, 0], ["La", "4e", 0, 0, 0.1666], ["Sb", "4e", 0, 0, 0.3588], ["N", "2a", 0, 0, 0]], "relaxed_in": "r²SCAN+rVV10", "starting_structure": "a calculated one from the Alexandria database"}, "ground_state": {"method": "r²SCAN+rVV10", "program": "our DFT code", "energy_above_hull_meV_per_atom": 64, "magnetic_order": "ferromagnetic", "kind_of_order_is_decided_in_this_method": false}, "notes_on_the_results": {"notes": ["Within 1.5 eV of the Fermi level the density of states, per eV and atom and averaged over about 0.1 eV, is highest (6.31) at the upper end of that range. Unaveraged, it is under 0.002, as in a gap or a very light band, from about −1.43 to −1.18 eV.", "The remaining notes are on the crystal's structure and ground state.", "DFT often gives a metal weak moments that the real one lacks, so this one's may not be real."]}, "run_times": {"this_property": ["Our DFT code, r²SCAN+rVV10 single point with density of states, 2 runs (7 atoms, 14×14×14 k-mesh for the density of states, spin-polarised): 51 s (8×8×8 k-mesh) and 79 s (12×12×12 k-mesh) on 16 vCPUs (AMD EPYC)."]}}